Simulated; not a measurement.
{"material": "amorphous SiO₂/largely crystalline HfO₂ with an oxide layer of 75% Ta and 25% In", "family": "dipole layers between amorphous silica and largely crystalline hafnia", "design": {"dopant": "In", "codopant": "Ta", "share": 75}, "added_cations_1e14_per_cm2": {"In": 1.81, "Ta": 5.44}, "method": "Learned potentials made this structure. NEP89 quenched the two films, and PET-MAD relaxed them, and then, with every mass set to 25 u, melted the middle of the stack at 5000 K, held it at 3200 K for 4.5 ps, cooled it to 1400 K in 9 ps and then to 100 K, and relaxed it. r²SCAN at 500 eV (PAW, Γ point, dipole correction) then relaxed it for up to 12 steps, towards 0.12 eV/Å. Atoms tagged 0 stayed where the potentials put them, and those tagged 2 moved as one body. The undoped stacks' and crystalline oxides' values were calculated beforehand in the DFT code, with the same PAW files. A threshold shift is the vacuum step of a blank, which is the same stack with a layer of HfO₂, less this stack's.", "check_against_measurements": "This method missed its check: for six elements, differences between mean shifts were 0.32 V off, where 0.25 was allowed and predicting no change gives 0.44. That supports a large change's direction, and not its size. The other quantities are unchecked. No measured shift was compared for In.", "limits": "There is no silicon channel, gate metal or fixed charge, and the layer was put at the interface by hand. The potentials have no explicit long-range electrostatics. PET-MAD's energies favour large dipoles more than r²SCAN's do, so it probably exaggerates differences between layers. The slab's free faces can set its gap. The melt's height is fixed by an assumed volume for each oxide, which the added thickness mostly repeats.", "note": "This is one small glass. Its step scatters from glass to glass by 0.6 to 1.2 V, depending on the layer, so only the mean of many is a prediction. A state's shares are as the DFT code divides it among the atoms, and another division would give other shares.", "zero_of_the_shifts": "The blank only adds HfO₂ to HfO₂, which should shift nothing, yet its vacuum step lies 0.26 ± 0.05 V from that of the stack with no layer, for an unknown cause. So the zero of these shifts is unsure by about that much, and those from the blank were mostly more negative than the measured ones. This layer's mean shift is negative from the blank and positive from the stack with no layer, so the calculation doesn't show which way it moves a threshold.", "threshold_shift_of_all_cells_V": {"mean": -0.148, "standard_error": 0.063, "cells": 125, "mean_from_the_stack_with_no_layer": 0.108}, "r2SCAN": {"vacuum_step_hafnia_less_silica_eV": -1.787, "slab_gap_eV": 3.914, "highest_filled_state_shares": {"O": 0.96, "Si": 0.0, "Hf": 0.04, "Ta": 0.0, "In": 0.0}, "lowest_empty_state_shares": {"O": 0.47, "Si": 0.04, "Hf": 0.06, "Ta": 0.18, "In": 0.25}, "threshold_shift_V": -0.038, "largest_force_left_eV_per_angstrom": 0.085, "dopants": {"In": {"effective_coordination_number": 4.43, "oxygen_bond_angstrom": 2.106, "share_of_its_oxygens_on_Si": 0.56, "share_of_its_oxygens_on_Hf": 0.22}, "Ta": {"effective_coordination_number": 4.56, "oxygen_bond_angstrom": 1.91, "share_of_its_oxygens_on_Si": 0.31, "share_of_its_oxygens_on_Hf": 0.54}}, "Si_O_Si_bridges": 42, "oxygens_on_one_Si": 12, "O_O_bonds": 0}, "structure_from_the_learned_potentials": {"cell_angstrom": [10.5, 10.5, 30.0], "elements": "O Si O O O O O O Si Si O O O Si O O O Si O O Si O O O Si Si O Si Si Si Si O O O O O O Si Si O Si O Si O O O O O Si Si O O O Si O O O Si O O Si O Si O O Si Si O O O O O Hf O O O Hf O O O O O O O O O Hf O Hf O O O O O O O Hf O O O O O Hf O Hf O O O Hf O Hf Hf Hf O O O Hf O Hf Hf O O O Hf Hf O Hf O Hf O O Hf O O O Hf O Hf Hf Hf O Hf O O O Ta O O Ta O O O O O O O O Ta O Ta O O O Ta O In O Ta O In", "tags": "11000011000111110101000110110001100010001001010111000100100101010110100021211122221122221212212211122111121222221212111121122122212211111212211111111111111111111111111111", "positions_angstrom": [[8.898, 3.159, 12.195], [0.767, 1.154, 9.55], [7.84, 9.416, 5.94], [8.157, 5.403, 7.73], [1.144, 0.239, 6.187], [3.814, 4.537, 5.928], [6.407, 8.867, 10.711], [6.511, 0.956, 10.084], [5.002, 1.686, 6.462], [2.759, 5.348, 6.89], [5.724, 2.92, 5.717], [5.102, 4.226, 12.645], [4.224, 10.138, 9.892], [0.534, 0.248, 14.833], [7.314, 8.902, 13.253], [8.2, 7.056, 11.553], [7.448, 3.324, 9.238], [10.132, 3.659, 11.219], [1.737, 1.59, 8.309], [9.933, 8.028, 13.148], [8.158, 5.497, 6.102], [0.932, 2.723, 5.989], [3.029, 6.828, 6.309], [9.442, 4.698, 10.158], [9.813, 7.512, 11.601], [9.995, 9.21, 8.992], [9.86, 8.676, 10.489], [1.719, 5.563, 12.062], [6.322, 9.556, 6.506], [4.019, 7.942, 6.924], [8.679, 4.283, 8.78], [5.229, 5.638, 10.294], [0.633, 6.596, 11.327], [1.177, 5.092, 6.789], [6.14, 9.698, 8.124], [0.122, 8.522, 5.944], [3.049, 8.836, 11.916], [4.744, 5.787, 8.786], [5.435, 4.437, 6.171], [9.903, 0.354, 9.042], [6.873, 7.956, 11.973], [5.652, 0.36, 5.846], [0.051, 3.935, 6.567], [2.931, 4.855, 11.195], [9.838, 3.474, 7.962], [4.93, 3.118, 10.274], [8.956, 8.503, 7.98], [1.67, 0.171, 10.474], [3.104, 10.192, 11.07], [6.098, 2.386, 9.403], [4.578, 7.365, 8.361], [5.369, 8.294, 6.092], [9.338, 4.465, 5.613], [3.374, 0.55, 13.689], [8.583, 6.984, 5.702], [2.973, 9.179, 6.834], [0.282, 2.411, 10.445], [1.333, 9.26, 6.791], [5.412, 1.902, 8.008], [3.514, 0.904, 12.141], [9.041, 8.372, 6.358], [5.656, 7.064, 12.653], [1.845, 1.586, 6.689], [1.699, 8.413, 17.788], [5.596, 4.886, 7.733], [4.515, 4.425, 11.182], [5.834, 10.013, 9.695], [3.397, 1.702, 6.28], [9.251, 7.624, 18.658], [3.217, 5.222, 8.473], [0.969, 8.95, 8.347], [6.674, 5.241, 5.472], [6.502, 7.888, 24.101], [9.135, 5.859, 20.739], [10.458, 6.149, 24.475], [6.617, 6.233, 20.204], [5.737, 0.564, 20.401], [7.81, 6.423, 14.383], [2.4, 9.645, 24.522], [5.205, 9.637, 24.471], [2.719, 4.39, 22.698], [10.499, 4.401, 22.511], [4.11, 9.469, 20.81], [9.298, 2.728, 20.889], [2.401, 6.14, 24.516], [7.974, 0.891, 22.71], [6.5, 0.888, 24.098], [7.646, 9.642, 24.528], [5.52, 4.414, 20.375], [0.005, 0.892, 22.514], [6.813, 6.818, 17.536], [10.45, 2.653, 24.465], [2.724, 0.89, 22.707], [9.578, 9.947, 17.772], [5.255, 7.882, 22.513], [7.977, 7.895, 22.717], [8.064, 2.549, 19.246], [4.295, 2.801, 17.262], [8.123, 2.551, 17.106], [5.248, 4.387, 22.505], [2.394, 2.644, 24.517], [3.941, 3.212, 20.476], [10.178, 2.849, 17.032], [4.514, 0.676, 18.976], [0.081, 4.48, 20.437], [0.007, 7.906, 22.522], [6.82, 4.132, 18.61], [7.971, 4.396, 22.705], [3.839, 6.139, 22.988], [7.642, 2.642, 24.516], [9.089, 6.145, 23.001], [1.251, 4.394, 24.094], [8.135, 5.926, 18.923], [5.254, 0.884, 22.51], [9.959, 1.697, 18.687], [5.204, 6.133, 24.467], [5.167, 7.692, 20.429], [6.495, 2.556, 20.613], [3.187, 9.668, 18.767], [8.401, 9.441, 19.316], [5.2, 2.64, 24.464], [9.432, 9.995, 20.807], [9.513, 4.329, 18.568], [1.257, 7.895, 24.105], [1.251, 0.894, 24.099], [4.15, 6.038, 20.933], [3.84, 9.641, 22.993], [7.646, 6.138, 24.526], [9.084, 2.645, 22.991], [0.868, 1.352, 16.024], [10.456, 9.653, 24.486], [3.835, 2.641, 22.987], [1.571, 5.384, 19.562], [7.344, 1.05, 13.613], [7.355, 0.69, 19.076], [6.268, 3.096, 16.517], [4.338, 5.224, 18.424], [6.497, 4.389, 24.093], [0.37, 1.107, 20.41], [9.093, 9.645, 23.005], [2.725, 7.893, 22.71], [2.786, 3.978, 19.031], [1.689, 10.394, 19.763], [6.651, 9.132, 20.293], [1.736, 3.238, 17.383], [6.463, 10.338, 14.665], [2.375, 6.245, 13.355], [9.916, 0.961, 13.924], [10.466, 8.43, 17.232], [4.47, 7.375, 15.535], [3.074, 0.162, 16.955], [1.937, 10.4, 14.092], [6.014, 1.139, 15.906], [5.51, 4.95, 15.958], [1.382, 2.853, 20.222], [9.702, 7.086, 16.073], [10.478, 9.348, 15.425], [8.672, 2.476, 13.896], [3.461, 1.895, 14.629], [2.902, 1.877, 16.437], [9.777, 3.356, 15.137], [4.595, 9.982, 14.095], [0.678, 4.3, 12.263], [5.043, 6.524, 17.108], [7.139, 3.422, 14.664], [3.78, 7.733, 13.48], [7.626, 9.231, 15.674], [8.744, 7.944, 14.628], [4.432, 7.956, 18.501], [6.168, 5.293, 13.936]]}, "structure_after_r2SCAN": {"cell_angstrom": [10.5, 10.5, 30.0], "elements": "O Si O O O O O O Si Si O O O Si O O O Si O O Si O O O Si Si O Si Si Si Si O O O O O O Si Si O Si O Si O O O O O Si Si O O O Si O O O Si O O Si O Si O O Si Si O O O O O Hf O O O Hf O O O O O O O O O Hf O Hf O O O O O O O Hf O O O O O Hf O Hf O O O Hf O Hf Hf Hf O O O Hf O Hf Hf O O O Hf Hf O Hf O Hf O O Hf O O O Hf O Hf Hf Hf O Hf O O O Ta O O Ta O O O O O O O O Ta O Ta O O O Ta O In O Ta O In", "tags": "11000011000111110101000110110001100010001001010111000100100101010110100021211122221122221212212211122111121222221212111121122122212211111212211111111111111111111111111111", "positions_angstrom": [[8.891, 3.197, 12.11], [0.77, 1.152, 9.544], [7.84, 9.416, 5.94], [8.157, 5.403, 7.73], [1.144, 0.239, 6.187], [3.814, 4.537, 5.928], [6.425, 8.886, 10.706], [6.5, 0.959, 10.088], [5.002, 1.686, 6.462], [2.759, 5.348, 6.89], [5.724, 2.92, 5.717], [5.097, 4.246, 12.643], [4.222, 10.107, 9.835], [0.639, 0.338, 14.728], [7.354, 8.912, 13.244], [8.219, 7.062, 11.541], [7.448, 3.324, 9.238], [10.159, 3.686, 11.174], [1.737, 1.59, 8.309], [9.97, 8.047, 13.126], [8.158, 5.497, 6.102], [0.932, 2.723, 5.989], [3.029, 6.828, 6.309], [9.464, 4.736, 10.132], [9.832, 7.516, 11.589], [9.995, 9.21, 8.992], [9.868, 8.684, 10.488], [1.733, 5.569, 12.052], [6.322, 9.556, 6.506], [4.019, 7.942, 6.924], [8.679, 4.283, 8.78], [5.232, 5.64, 10.292], [0.647, 6.598, 11.314], [1.177, 5.092, 6.789], [6.14, 9.698, 8.124], [0.122, 8.522, 5.944], [3.075, 8.839, 11.883], [4.744, 5.787, 8.786], [5.435, 4.437, 6.171], [9.903, 0.354, 9.042], [6.906, 7.981, 11.96], [5.652, 0.36, 5.846], [0.051, 3.935, 6.567], [2.939, 4.86, 11.188], [9.838, 3.474, 7.962], [4.934, 3.123, 10.27], [8.956, 8.503, 7.98], [1.673, 0.174, 10.476], [3.122, 10.187, 11.022], [6.097, 2.388, 9.399], [4.578, 7.365, 8.361], [5.369, 8.294, 6.092], [9.338, 4.465, 5.613], [3.493, 0.61, 13.602], [8.583, 6.984, 5.702], [2.973, 9.179, 6.834], [0.3, 2.425, 10.425], [1.333, 9.26, 6.791], [5.412, 1.902, 8.008], [3.608, 0.909, 12.042], [9.041, 8.372, 6.358], [5.692, 7.081, 12.623], [1.845, 1.586, 6.689], [1.888, 8.52, 17.695], [5.596, 4.886, 7.733], [4.521, 4.428, 11.174], [5.836, 10.017, 9.683], [3.397, 1.702, 6.28], [9.383, 7.832, 18.553], [3.217, 5.222, 8.473], [0.969, 8.95, 8.347], [6.674, 5.241, 5.472], [6.727, 8.101, 23.966], [9.361, 6.037, 20.579], [10.683, 6.362, 24.339], [6.829, 6.43, 20.064], [5.918, 0.766, 20.257], [7.892, 6.427, 14.362], [2.625, 9.859, 24.386], [5.43, 9.85, 24.336], [2.943, 4.603, 22.562], [10.724, 4.614, 22.376], [4.31, 9.664, 20.673], [9.519, 2.935, 20.761], [2.626, 6.353, 24.38], [8.199, 1.104, 22.575], [6.725, 1.102, 23.962], [7.871, 9.855, 24.392], [5.706, 4.618, 20.246], [0.23, 1.106, 22.379], [6.98, 6.94, 17.374], [10.675, 2.866, 24.33], [2.949, 1.104, 22.571], [9.856, 10.12, 17.684], [5.48, 8.095, 22.378], [8.202, 8.108, 22.582], [8.256, 2.743, 19.144], [4.373, 2.925, 17.173], [8.261, 2.687, 16.998], [5.473, 4.6, 22.37], [2.619, 2.858, 24.381], [4.154, 3.37, 20.383], [10.32, 2.994, 16.897], [4.714, 0.824, 18.811], [0.303, 4.66, 20.288], [0.232, 8.12, 22.386], [7.018, 4.313, 18.51], [8.196, 4.61, 22.569], [4.064, 6.353, 22.853], [7.866, 2.855, 24.381], [9.314, 6.358, 22.866], [1.476, 4.607, 23.959], [8.34, 6.099, 18.777], [5.479, 1.097, 22.375], [10.135, 1.869, 18.57], [5.428, 6.346, 24.331], [5.401, 7.893, 20.309], [6.699, 2.746, 20.497], [3.375, 9.81, 18.649], [8.587, 9.672, 19.174], [5.424, 2.854, 24.328], [9.622, 10.198, 20.671], [9.702, 4.493, 18.424], [1.481, 8.108, 23.969], [1.476, 1.107, 23.964], [4.369, 6.258, 20.81], [4.065, 9.854, 22.858], [7.871, 6.351, 24.39], [9.309, 2.859, 22.856], [0.98, 1.464, 15.896], [10.681, 9.866, 24.35], [4.06, 2.854, 22.852], [1.803, 5.492, 19.357], [7.43, 1.061, 13.576], [7.532, 0.895, 18.931], [6.386, 3.16, 16.444], [4.544, 5.336, 18.364], [6.721, 4.603, 23.958], [0.562, 1.276, 20.276], [9.318, 9.859, 22.87], [2.95, 8.106, 22.574], [2.985, 4.036, 18.879], [1.893, 10.577, 19.631], [6.859, 9.352, 20.179], [1.857, 3.364, 17.238], [6.551, 10.368, 14.638], [2.387, 6.255, 13.345], [10.01, 1.027, 13.816], [10.656, 8.56, 17.135], [4.563, 7.435, 15.455], [3.191, 0.295, 16.845], [2.041, 10.493, 13.994], [6.123, 1.191, 15.872], [5.626, 5.021, 15.898], [1.594, 3.002, 20.091], [9.839, 7.162, 16.046], [10.615, 9.43, 15.329], [8.741, 2.515, 13.81], [3.598, 1.982, 14.5], [2.997, 1.994, 16.291], [9.854, 3.441, 14.998], [4.686, 10.039, 14.043], [0.692, 4.303, 12.248], [5.202, 6.627, 17.028], [7.195, 3.447, 14.584], [3.806, 7.742, 13.436], [7.745, 9.288, 15.655], [8.81, 7.95, 14.625], [4.639, 8.102, 18.384], [6.235, 5.323, 13.867]]}, "run_times": ["melt and quench of 2 cells with the learned potential PET-MAD, 64 runs (170 atoms): 2,376 to 5,275 s each on 4 vCPUs (AMD EPYC, Intel Xeon).", "r²SCAN relaxation, 128 runs (170 atoms): 103 to 959 s each on 16 vCPUs (AMD EPYC, Intel Xeon).", "HSE06 single point, 4 runs (170 atoms): 453 to 756 s each on 16 vCPUs (AMD EPYC, Intel Xeon)."]}